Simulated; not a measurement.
{"formula": "ZnMo2O7", "space_group": "P2_1", "property": "Seebeck coefficient against doping and temperature", "of": {"carriers": "electrons"}, "method": {"name": "Boltzmann equation at a constant relaxation time, on r²SCAN's bands with spin–orbit coupling", "program": "The DFT code and BoltzTraP2 26.3.1", "known_error": "In our only tests with gaps over 1 eV in r²SCAN, on three oxides and TiCoSb, whose gaps reach 2.2 eV, it fell short of all 14 measured coefficients, typically by a third."}, "notes": ["BoltzTraP2 interpolated the bands from 118 k-points that symmetry leaves distinct, and misses further points near the edges by about 2 meV.", "Each mass is that of one parabolic band with as many electrons and the same conductivity or Seebeck coefficient.", "The values without an axis are for grains of all orientations side by side. In so low a symmetry the axes are the conductivity's principal ones, which are found anew at each doping and temperature.", "While one sign of carrier conducts, the coefficient depends on how the relaxation time changes with energy, and not on its length. The second set of values has scattering in proportion to the density of states, which in doped crystals missed measurements by more, nearly always falling short, and sometimes had the wrong sign.", "Doping only moves the Fermi level in the static crystal's bands, which is crude at 10²¹ per cm³. Phonon drag and polarons are left out, and whether the crystal can be so doped or so heated isn't calculated.", "The remaining notes are on the crystal's structure and ground state.", "In a wide-gap oxide of Ti, V, Nb, Ta, Mo or W, the gap in r²SCAN is typically 0 to 15% below the measured edge of absorption, by our tests."], "caution": "Some of these results are doubtful; see the notes after them.", "structure": {"cell": {"a": 5.778, "b": 6.859, "c": 8.021, "beta": 109.59}, "sites": [["Zn", "2a", -0.1157, 0, 0.1164], ["Mo", "2a", 0.0175, 0.5234, 0.289], ["Mo", "2a", 0.5367, 0.4662, 0.714], ["O", "2a", 0.02, 0.4342, 0.0816], ["O", "2a", 0.1997, 0.0982, 0.2811], ["O", "2a", 0.1888, 0.8834, 0.6582], ["O", "2a", 0.1098, 0.2589, 0.7372], ["O", "2a", 0.304, 0.491, 0.4921], ["O", "2a", 0.3637, 0.7299, 0.2418], ["O", "2a", 0.4374, 0.5592, 0.8848]], "relaxed_in": "r²SCAN", "starting_structure": "a calculated one from the Materials Project"}, "values": {"net_doping_per_cm3": [1e+18, 1e+19, 1e+20, 1e+21], "seebeck_coefficient_microvolt_per_K": {"300 K": [-735, -536, -339, -149], "600 K": [-791, -592, -394, -195], "900 K": [-817, -619, -420, -221]}, "seebeck_coefficient_with_scattering_by_density_of_states_microvolt_per_K": {"300 K": [-684, -486, -289, -107], "600 K": [-760, -562, -364, -169], "900 K": [-800, -602, -403, -206]}, "seebeck_coefficient_by_axis_microvolt_per_K": {"best conducting": {"300 K": [-735, -536, -339, -148], "600 K": [-788, -590, -391, -192], "900 K": [-813, -614, -416, -215]}, "second": {"300 K": [-732, -534, -337, -148], "600 K": [-791, -592, -394, -195], "900 K": [-823, -625, -427, -228]}, "third": {"300 K": [-744, -546, -350, -168], "600 K": [-813, -615, -416, -219], "900 K": [-837, -639, -440, -241]}}, "conductivity_over_relaxation_time_1e18_per_ohm_m_s": {"300 K": [0.0057, 0.057, 0.56, 5.0], "600 K": [0.0038, 0.038, 0.38, 3.4], "900 K": [0.0027, 0.027, 0.27, 2.5]}, "conductivity_over_relaxation_time_by_axis_1e18_per_ohm_m_s": {"best conducting": {"300 K": [0.012, 0.12, 1.2, 11], "600 K": [0.0079, 0.079, 0.78, 7.1], "900 K": [0.0056, 0.056, 0.55, 5.1]}, "second": {"300 K": [0.0039, 0.039, 0.39, 3.5], "600 K": [0.0026, 0.026, 0.26, 2.3], "900 K": [0.0019, 0.019, 0.19, 1.7]}, "third": {"300 K": [0.0011, 0.011, 0.11, 1.0], "600 K": [0.00089, 0.0089, 0.088, 0.84], "900 K": [0.00071, 0.0071, 0.07, 0.67]}}, "fermi_level_above_the_conduction_band_bottom_eV": {"300 K": [-0.16, -0.1, -0.04, 0.03], "600 K": [-0.38, -0.27, -0.15, -0.02], "900 K": [-0.62, -0.44, -0.26, -0.08]}, "conductivity_mass_in_electron_masses": {"300 K": [5.0, 5.0, 5.0, 5.6], "600 K": [7.4, 7.4, 7.5, 8.2], "900 K": [10, 10, 10, 11]}, "seebeck_mass_in_electron_masses": {"300 K": [6.5, 6.5, 6.5, 6.0], "600 K": [5.0, 5.0, 5.0, 4.6], "900 K": [4.1, 4.1, 4.1, 3.8]}, "highest_power_factor_over_relaxation_time_1e10_W_per_m_K2_s": {"300 K": 12, "600 K": 13, "900 K": 12}, "doping_at_that_power_factor_per_cm3": {"300 K": 7e+20, "600 K": 1e+21, "900 K": 1e+21}, "seebeck_coefficient_at_that_power_factor_microvolt_per_K": {"300 K": -174, "600 K": -195, "900 K": -221}, "gap_of_these_bands_eV": 3.72}, "ground_state": {"method": "r²SCAN", "program": "dft", "energy_above_hull_meV_per_atom": 70, "magnetic_order": "none"}, "notes_on_the_results": {"notes": ["The bands have a gap of 3.72 eV, against a gap of 3.74 eV without spin–orbit coupling.", "Within 0.3 eV of their bottom, the conduction bands have minima at the zone-boundary point k = (0.5, 0.5, 0) (one valley, shared by 2 bands), at a point near k = (0.06, 0, 0.06) (2 valleys, in one spin–orbit branch, 0.21 eV higher) and at the zone-boundary point k = (0, 0.5, 0.5) (one valley, in one spin–orbit branch, 0.28 eV higher). Here k is in the reciprocal axes of the conventional cell. Valleys with a barrier of under 15 meV between them count as one. Where the coupling parts the spins, a valley that is named for a point may lie beside it.", "The highest power factor is sought among the dopings of 10¹⁷ to 10²¹ per cm³ that give the coefficient the carriers' own sign, and leave the Fermi level within 0.5 eV of the gap. At 600 and 900 K it is still rising at one of those limits.", "The remaining notes are on the crystal's structure and ground state.", "The crystal's relaxation moved far from the starting structure."]}, "run_times": {"this_property": ["r²SCAN+SOC single point with band energies, 2 runs (20 atoms, 36 k-points): 43 s (bands at 48 k-points) and 73 s (bands at 110 k-points) on 16 vCPUs (AMD EPYC).", "BoltzTraP2, band interpolation and Boltzmann transport (20 atoms, 46 bands, 118 irreducible k-points): 10 s on 4 vCPUs (AMD EPYC).", "BoltzTraP2, band interpolation and search for valleys (20 atoms, 46 bands, 118 irreducible k-points): 2 s on 4 vCPUs (AMD EPYC).", "Together these used 32 vCPU-minutes."]}}